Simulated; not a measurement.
{"formula": "Ag2BeSiO4", "space_group": "Pca2_1", "property": "band gap", "method": {"name": "HSE06, without phonons or spin–orbit coupling, but for the values that name the coupling", "program": "dft", "known_error": "In our tests on 80 compounds of Cu or Ag, HSE06 missed the measured gap by 0.35 eV on average, and was usually too narrow."}, "structure": {"cell": {"a": 10.041, "b": 4.912, "c": 14.408}, "sites": [["Ag", "4a", 0.0056, 0.0174, 0], ["Ag", "4a", 0.0073, 0.5003, 0.3813], ["Ag", "4a", 0.2433, 0.0108, 0.6297], ["Ag", "4a", 0.2401, 0.5018, 0.7493], ["Be", "4a", 0.0053, 0.0327, 0.2505], ["Be", "4a", 0.2393, 0.4909, 0.5057], ["Si", "4a", 0.0095, 0.5334, 0.1312], ["Si", "4a", 0.2435, -0.0077, 0.8766], ["O", "4a", 0.0078, 0.7884, 0.6554], ["O", "4a", 0.0079, 0.2879, 0.7258], ["O", "4a", 0.1046, 0.3717, 0.5564], ["O", "4a", 0.1145, 0.8709, 0.821], ["O", "4a", 0.1496, 0.1018, 0.2996], ["O", "4a", 0.1578, 0.5905, 0.0876], ["O", "4a", 0.1959, 0.2441, 0.9434], ["O", "4a", 0.1938, 0.7468, 0.4393]], "relaxed_in": "r²SCAN", "starting_structure": "a calculated one from the Materials Project"}, "values": {"band_gap_eV": 2.32, "gap_type": "direct", "valence_top_at": "Γ", "conduction_bottom_at": "Γ", "least_direct_gap_eV": 2.32, "band_gap_with_spin_orbit_eV": 2.29}, "ground_state": {"method": "r²SCAN", "program": "dft", "energy_above_hull_meV_per_atom": 26, "band_gap_eV": 1.23, "magnetic_order": "none"}, "notes_on_the_results": {"notes": ["The gap with spin–orbit coupling is HSE06's, less the 0.03 eV that the coupling takes from the gap in r²SCAN on this structure."]}, "run_times": {"this_property": ["HSE06 single point with band energies (64 atoms, 20 k-points, bands at 6 k-points): 80 s on 32 vCPUs (AMD EPYC).", "r²SCAN+SOC single point with band energies (64 atoms, 16 k-points, with a search for the band edges over many further k-points): 9.1 min on 16 vCPUs (AMD EPYC).", "Together these used 3.1 vCPU-hours.", "Of these, the runs added for a study of the band edges with spin–orbit coupling (methods run: r²SCAN+SOC) used 2.4 vCPU-hours.", "A calculation may also rest on runs that weren't added for it."]}}